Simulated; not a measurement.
{"formula": "Ce2BiCuS5", "space_group": "Pnma", "property": "effective masses", "method": {"name": "r²SCAN without spin–orbit coupling or phonons, as the bare bands' conductivity masses, averaged over each edge's carriers at 300 K", "program": "The DFT code and BoltzTraP2 26.3.1"}, "notes": ["A carrier's mass is the harmonic mean over directions.", "The distance to the next band is the least at one k-point, among the states within 0.1 eV of the edge.", "The masses are averaged over magnetic domains.", "A density-of-states mass is that of one band with both spins which would hold as many carriers.", "Spin–orbit coupling on its heavy atoms can change the masses markedly.", "The moments are held in their order, which a real crystal may have lost at 300 K. Another order, even of nearly the same energy, can halve or double a heavy mass.", "The calculated cell is nearly 2 copies of a smaller one. That folds the bands, so the next band can be the same one, brought from another wavevector.", "The remaining notes are on the crystal's structure and ground state.", "r²SCAN leaves the 4f electron of trivalent Ce at the Fermi level, which can make an insulator a metal. A partly filled 4f shell has several states in r²SCAN, and a calculation can end in one that is up to 0.1 eV per atom above the lowest.", "The ground state leaves out spin–orbit coupling, which may narrow or close its gap.", "Beside the open 4f shell of trivalent Ce, Eu or Yb, the gap in r²SCAN usually opens at the 4f levels, and was 4 to 8 times too narrow in our tests on five oxides.", "r²SCAN can choose the wrong magnetic order, or give one to a crystal that really has none."], "caution": "Some of these results are doubtful; see the notes after them.", "structure": {"cell": {"a": 12.071, "b": 3.949, "c": 16.948}, "sites": [["Ce", "4c", 0.0413, 0.25, 0.1736], ["Ce", "4c", 0.3759, 0.25, 0.0979], ["Bi", "4c", 0.2994, 0.25, 0.8634], ["Cu", "4c", 0.4133, 0.25, 0.4965], ["S", "4c", 0.0095, 0.25, 0.7019], ["S", "4c", 0.0827, 0.25, 0.9227], ["S", "4c", 0.1042, 0.25, 0.4696], ["S", "4c", 0.2596, 0.25, 0.2633], ["S", "4c", 0.3067, 0.25, 0.6071]], "relaxed_in": "r²SCAN", "starting_structure": "a calculated one from the Materials Project"}, "values": {"electron_mass_mₑ": 10, "electron_masses_by_direction_mₑ": {"along b": 7.0, "along c": 12, "along a": 15}, "electron_density_of_states_mass_mₑ": 5.0, "effective_density_of_conduction_states_at_300_K_per_cm3": 2.8e+20, "distance_to_the_next_conduction_band_of_its_spin_eV": 0.0, "distance_to_the_conduction_bottom_of_the_other_spin_eV": 0.23, "hole_mass_mₑ": 13, "hole_masses_by_direction_mₑ": {"along b": 5.8, "along c": 27, "along a": 38}, "hole_density_of_states_mass_mₑ": 5.1, "effective_density_of_valence_states_at_300_K_per_cm3": 2.9e+20, "distance_to_the_next_valence_band_of_its_spin_eV": 0.0, "distance_to_the_valence_top_of_the_other_spin_eV": 0.46}, "ground_state": {"method": "r²SCAN", "program": "dft", "energy_above_hull_meV_per_atom": 0, "magnetic_order": "ferromagnetic", "kind_of_order_is_decided_in_this_method": false}, "notes_on_the_results": {"notes": ["The conduction band may be cerium's 4f, which r²SCAN misplaces.", "The remaining notes are on the crystal's structure and ground state.", "The magnetic order is undecided, since the lowest states are too close to rank with confidence.", "The gap depends on the order: in r²SCAN and on the same k-points, another state, with a net moment of 0.5 μB per formula unit, has a gap that is 0.08 eV wider.", "A distortion to a lower symmetry shifts atoms by up to 0.03 Å, which is averaged out in the structure that is given."], "on_the_method": {"known_error": "We have no test on magnets or on bands as narrow as its electrons' and holes', whose masses depend strongly on the functional, and whose real carriers often hop as small polarons."}}, "run_times": {"this_property": ["r²SCAN single point with band energies, with its SCF unconverged, 10 runs (72 atoms, 36 k-points, spin-polarised): from 43 min (bands at 108 k-points) to 67 min (bands at 77 k-points) on 16 vCPUs (Intel Xeon), summing to 8.9 h.", "r²SCAN single point with band energies, 10 runs (72 atoms, 36 k-points, spin-polarised): from 54 min (bands at 1 k-point) to 2.0 h (bands at 77 k-points) on 32 vCPUs (Intel Xeon), summing to 14 h.", "BoltzTraP2, band interpolation and Boltzmann transport (72 atoms, 72 bands, 173 irreducible k-points): 9 s on 4 vCPUs (AMD EPYC).", "Together these used 588 vCPU-hours."]}}